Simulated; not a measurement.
{"film": "amorphous InGaZnO₄ of low density (4.75 g/cm³)", "defect": "one added H", "method": "Plane-wave PAW DFT in VASP 6.6.1, with the potentials In_d, Ga_d_GW, Zn, O and H, at 450 eV, in a periodic amorphous cell of about 72 metal atoms, made self-consistent at the one k-point (¼, ¼, ¼). Each run begins with a rough one in PBEsol, which in a charged cell gives a BRMIX warning, as it starts from neutral atoms. Every run is a single point at a structure that r²SCAN relaxed in our DFT code, in a cell that a learned potential had quenched. A defect's structure is a minimum from a search about one site. It needn't be the lowest there, nor its charge the stable one. The cell has one defect for about 100 O, and a uniform background cancels any charge. Its O are matched to the perfect film's by the least movement, which also names any vacant site, and a distance from the defect is from the nearest of that site and its H. r²SCAN and LAK are meta-GGAs, and HSE06 is a screened hybrid. A quadrupole coupling, as NMR sees it, is C_Q = eQV_zz/h, where V_zz is the largest principal value in size of the electric field gradient at the nucleus, with the atoms at rest and no spin. η is that tensor's asymmetry, from 0 to 1, and near 1 the sign of C_Q means little. Q is 2.85783 for ²H, −25.58 for ¹⁷O, 772 for ¹¹⁵In, 107 for ⁷¹Ga and 122 for ⁶⁷Zn, in mb (Pyykkö, Mol. Phys. 116, 1328, 2018), the last good to 8%. The cores are frozen, so their polarisation is left out. The atoms described are any H, any hydroxyl's O, the nearest metal to any H on metal and, where electrons are trapped, the nearby metal or pair of metals whose spheres gain most s electrons in r²SCAN. Beside an H, those must also match the metals that hold the electrons in our DFT code. If that leaves no O or no metal, the most changed one is added, which is that within 4 Å whose 1s level the defect moves most, up or down. In, Ga and Zn count as bonded to O within 2.65, 2.35 and 2.5 Å, and to H within 2.45, 2.2 and 2.25, and H to O within 1.3.", "film's_making": "The film is modelled by 8 cubic, periodic and stoichiometric cells of 168 atoms, with no surface and no hydrogen of their own. A learned potential cooled each from a melt, at 10 K/ps from 1,900 to 700 K, in a swollen box that it then released, which left it less dense, with wider voids. r²SCAN relaxed the cells to zero pressure, though a cube keeps a shear stress of about 1 GPa, and aged them: it put a vacancy (neutral, and +2) or a proton at each O, or a hydride beside each metal atom, relaxed, undid that and relaxed again, and kept any form that was over 0.04 eV lower with no O–O or metal–metal bond. A wider search can still find lower ones. A sputtered or ALD film isn't made so, and its structure may differ.", "known_errors": "Against PySCF's r²SCAN with all electrons in 11 small molecules, the gradients at In, Ga and Zn were on average 10 to 12% too small with the usual potentials, and 2 to 4% with semicore ones, which free the next s and p shells. With either they were about 4% too small at O, and 3% too large at H. In four cells of amorphous InGaZnO₄, semicore potentials raised In's by 10%, Ga's by 9% and Zn's by 4%. No value here is corrected for that. In five defects' cells with the usual potentials, a cutoff of 600 eV or four k-points moved an element's in r²SCAN by under 1% on average. No larger cell was tried, and no second code has repeated a film.", "lab_check": "Against seven measured couplings of Zn, Ga and O in crystalline oxides and hydroxides, r²SCAN's median miss was 20%, which misses our bar of 15%, LAK's 20% and HSE06's 18%. r²SCAN's were 20 to 26% too small at three Ga, 43% at the one Zn, and up to 17% too large at three O. With semicore potentials, which we tried afterwards, its median miss was 18%. We found none at In or H, or in a film.", "series": "Quadrupole couplings: added H atoms in amorphous InGaZnO₄ of low density (4.75 g/cm³)", "cell": {"name": "cell 7, site 130", "atoms_with_no_defect": "In24 Ga24 Zn24 O96", "side_Å": 13.74, "film's_density_g/cm³": 4.75}, "charge": "+1", "hydrogen_is": "a hydroxyl", "atoms_within_4_Å_of_the_defect_or_described_below,_by_their_numbers_in_this_cell,_xyz_in_Å": "H 168: 0.00 0.00 0.00; O 120: 0.08 -0.14 0.95; O 140: -1.05 -0.71 -2.01; Ga 37: 0.07 -1.89 1.44; Zn 61: -0.08 1.41 2.17; O 130: -2.12 1.73 -0.04; O 129: 0.46 2.77 0.91; O 90: -0.55 -2.94 0.06; Ga 38: -1.41 -2.42 -1.45; In 20: -2.06 1.24 -2.10; Ga 39: -2.91 0.98 1.40; O 72: 1.71 -2.71 1.44; O 119: -1.89 0.96 2.95; O 160: -1.01 -2.45 2.76; O 85: -3.49 -0.73 1.41; In 18: -1.18 3.65 -0.09; O 100: 1.17 1.17 3.61", "about_this_form": ["The film doesn't go back once this defect is undone, so its changes include a lasting rearrangement."], "nuclei": [{"nucleus": "²H of atom 168", "is": "a hydroxyl's H", "neighbours_(and_how_many_O_each_metal_has)": "nearest O at 0.966 and 2.37 Å; its O has Ga at 1.81 Å (4 O), Zn at 1.98 Å (4 O)", "C_Q_MHz": {"r²SCAN": 0.295, "LAK": 0.295, "HSE06": 0.296}, "η": {"r²SCAN": 0.08, "LAK": 0.08, "HSE06": 0.08}}, {"nucleus": "¹⁷O of atom 120", "is": "a hydroxyl's O", "neighbours_(and_how_many_O_each_metal_has)": "Ga at 1.81 Å (4 O), Zn at 1.98 Å (4 O); H at 0.966 Å", "from_the_defect_Å": 0.97, "in_the_perfect_film": "Ga at 1.77 Å (4 O), Zn at 1.94 Å (4 O), Zn at 1.96 Å (3 O)", "moved_from_there_Å": 0.75, "in_the_perfect_film_in_r²SCAN": {"C_Q_MHz": -4.43, "η": 0.82}, "C_Q_MHz": {"r²SCAN": 7.47, "LAK": -7.35, "HSE06": 7.59}, "η": {"r²SCAN": 0.94, "LAK": 0.95, "HSE06": 0.92}}, {"nucleus": "⁷¹Ga of atom 37", "is": "the most changed metal within 4 Å", "neighbours": "O at 1.79, 1.81, 1.84 and 1.84 Å; nearest metal In at 2.97 Å", "from_the_defect_Å": 2.38, "in_the_perfect_film": "O at 1.77, 1.82, 1.85 and 1.88 Å; nearest metal In at 3.03 Å", "moved_from_there_Å": 0.16, "in_the_perfect_film_in_r²SCAN": {"C_Q_MHz": -22.4, "η": 0.87}, "C_Q_MHz": {"r²SCAN": 15.6, "LAK": 15.6, "HSE06": 16.1}, "η": {"r²SCAN": 0.77, "LAK": 0.76, "HSE06": 0.75}}], "other_atoms_within_4_Å": {"columns": "the atom (and its neighbours), its distance from the defect in Å, C_Q in MHz in the perfect film in r²SCAN, the same here in r²SCAN, LAK and HSE06, and η here in r²SCAN", "rows": ["O 140 (In2Ga) 2.37 4.36 4.17 3.88 4.32 0.91", "Zn 61 (4 O) 2.59 16.0 15.6 16.1 16.2 0.65", "O 130 (In2Ga) 2.73 4.91 5.27 4.84 5.51 0.54", "O 129 (In2Zn) 2.95 4.22 4.37 3.99 4.55 0.44", "O 90 (InGa2) 2.99 4.51 3.59 3.26 3.83 0.43", "Ga 38 (4 O) 3.15 -9.2 -8.2 -8.1 -8.4 0.74", "In 20 (5 O) 3.19 273 310 304 326 0.28", "Ga 39 (4 O) 3.38 -17.0 -17.3 -17.4 -18.0 0.83", "O 72 (InGa2) 3.51 3.81 4.87 4.45 5.11 0.42", "O 119 (InGaZn) 3.63 -2.90 -2.85 -2.69 -2.99 0.73", "O 160 (In2Ga) 3.83 4.39 3.88 3.51 4.11 0.46", "O 85 (InGaZn) 3.83 5.07 5.11 4.68 5.33 0.22", "In 18 (5 O) 3.84 217 231 228 243 0.78", "O 100 (GaZn2) 3.97 4.53 4.64 4.26 4.86 0.33"]}, "run_times": ["r²SCAN ground state, with core levels and field gradients, in VASP, 2 runs (168 to 169 atoms): 893 to 931 s each on 16 vCPUs (AMD EPYC, Intel Xeon).", "LAK ground state, with core levels and field gradients, in VASP (169 atoms): 1,027 s on 16 vCPUs (AMD EPYC).", "HSE06 ground state, with core levels and field gradients, in VASP (169 atoms): 4,671 s on 16 vCPUs (Intel Xeon)."]}